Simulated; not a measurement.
{"formula": "Nd2Mn3Sb4S12", "space_group": "P-1", "property": "surface energy and band edges", "of": {"face": "(0 1 -1)", "terminations": ["Sb, with S at 0.77 Å beneath it as cut", "S, with Mn at 0.90 Å beneath it as cut"]}, "method": {"name": "r²SCAN on a slab", "program": "our DFT code"}, "notes": ["The cut isn't flat, but goes round some atoms.", "The cut breaks 5.1 Mn–S (2.50 to 2.71 Å) and 3.4 Sb–S (2.64 to 2.70 Å) bonds per nm², for the two new faces together.", "The slab's two sides differ, so its energy and stress are their means, and any pair of numbers is in the order of the terminations.", "The slab is bare and stoichiometric. A learned potential (PET-OMat) chose its cut.", "The values leave out spin–orbit coupling.", "The remaining notes are on the crystal's structure and ground state.", "Nd is calculated as trivalent, with its 4f electrons held in the core, so their moment and levels are left out. Its PAW file is pslibrary's, regenerated with an added f projector that was set by agreement with VASP.", "The ground state's values with spin–orbit coupling are our DFT code's without it, plus the changes that VASP finds in r²SCAN, since our DFT code can't add it with our PAW files that hold 4f electrons in the core.", "r²SCAN can choose the wrong magnetic order, or give one to a crystal that really has none."], "caution": "Some of these results are doubtful; see the notes after them.", "structure": {"cell": {"a": 3.906, "b": 10.227, "c": 12.167, "alpha": 93.58, "beta": 98.3, "gamma": 100.84}, "sites": [["Nd", "2i", 0.1168, 0.3446, 0.8614], ["Mn", "1a", 0, 0, 0], ["Mn", "2i", 0.2267, 0.9947, 0.3827], ["Sb", "2i", 0.273, 0.7365, 0.82], ["Sb", "2i", 0.4855, 0.6652, 0.4488], ["S", "2i", 0.0912, 0.4717, 0.6505], ["S", "2i", 0.1369, 0.0849, 0.1966], ["S", "2i", 0.1856, 0.8626, 0.5441], ["S", "2i", 0.265, 0.4405, 0.103], ["S", "2i", 0.4148, 0.821, 0.0231], ["S", "2i", 0.4834, 0.1956, 0.7101]], "relaxed_in": "r²SCAN", "starting_structure": "a measured one from the Crystallography Open Database", "slab": {"atoms": 126, "thickness_A": 24.2, "surface_cell": {"a": 7.81, "b": 15.4, "gamma": 76.2}}}, "values": {"mean_surface_energy_J_per_m2": null, "ionisation_energy_eV": null, "electron_affinity_eV": null}, "ground_state": {"method": "r²SCAN", "program": "our DFT code", "energy_above_hull_meV_per_atom": 10, "magnetic_order_without_4f_moments": "antiferromagnetic"}, "notes_on_the_results": {"notes": ["As cut, the slab has an electric field inside, from a polar cut or from charge that passes between its sides, and it wasn't relaxed. Another termination of this face needn't have one. Such a field tilts a slab's levels, and makes its energy depend on its thickness. So its figures are unreliable, and none is given as a value.", "The remaining notes are on the crystal's structure and ground state.", "The crystal's relaxation began in space group C2/m with 21 atoms in the primitive cell, and didn't keep that symmetry.", "Without a U, the gap in r²SCAN of a compound with moments on an open d shell can be several times too narrow."], "on_the_method": {"known_error": "None applies, since it gives no value."}}, "run_times": {"this_property": ["The learned potential PET-OMat, first guess at the structure, which DFT may not use (42 atoms): 11 s on 4 vCPUs (Intel Xeon).", "The learned potential PET-OMat, screening and relaxations of candidate slabs, 4 runs: from 2.0 min (at most 96 atoms, 1 face) to 11 min (at most 200 atoms, 9 faces) on 16 vCPUs, summing to 20 min.", "Our DFT code, r²SCAN relaxation in a fixed cell, 5 runs (spin-polarised, cell with vacuum): from 90 s (42 atoms, 6 k-points, 7 steps) to 7.1 min (126 atoms, 6 k-points, 8 steps) on 16 vCPUs (Intel Xeon), summing to 20 min.", "Our DFT code, r²SCAN relaxation in a fixed cell (252 atoms, 1 k-point, spin-polarised, cell with vacuum, 7 steps): 7.6 min on 32 vCPUs (Intel Xeon).", "Our DFT code, r²SCAN single point, 17 runs (spin-polarised): from 10 s (42 atoms, 18 k-points) to 10 min (168 atoms, 4 k-points, cell with vacuum) on 16 vCPUs, summing to 48 min.", "Our DFT code, r²SCAN single point, 2 runs (spin-polarised, cell with vacuum): 9.3 min (252 atoms, 4 k-points) and 18 min (126 atoms, 28 k-points) on 32 vCPUs (Intel Xeon).", "Our DFT code, r²SCAN single point with band energies (252 atoms, 4 k-points, bands at 8 k-points, spin-polarised, cell with vacuum): 17 min on 32 vCPUs (Intel Xeon).", "Our DFT code, r²SCAN single point with band energies, 3 runs (spin-polarised): from 22 s (42 atoms, 12 k-points, bands at 1 k-point) to 28 min (126 atoms, 8 k-points, bands at 17 k-points, cell with vacuum) on 16 vCPUs (Intel Xeon), summing to 35 min.", "Our DFT code, HSE06 single point with band energies (42 atoms, 6 k-points, bands at 4 k-points, spin-polarised): 20 min on 32 vCPUs (Intel Xeon).", "Our DFT code, HSE06 single point, out of memory, 2 runs (spin-polarised, cell with vacuum): 12 s (168 atoms, 1 k-point) and 16 s (84 atoms, 6 k-points) on 16 vCPUs (Intel Xeon).", "Our DFT code, HSE06 single point, unfinished (42 atoms, 6 k-points, spin-polarised, cell with vacuum): 13 h on 16 vCPUs (Intel Xeon).", "Together these used 272 vCPU-hours.", "These runs were for 4 cuts of its faces together."]}}